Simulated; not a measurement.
{"formula": "SrNiCu", "space_group": "P-6m2", "property": "Bader charges", "method": {"name": "r²SCAN, with Bader's analysis of the density", "program": "our DFT code", "known_error": "In our tests on over 100 crystals, our DFT code's and VASP's mean charges of an element differed by 0.01 e in the median, and by about 0.3 e at most, in perchlorates, where our DFT code's match a calculation with all the electrons."}, "notes": ["A Bader charge is not an oxidation state: in a salt it's usually smaller, and in an alloy it also counts how the atoms share the space.", "Our own script averages the atoms' charges, and gives any maximum of the density on a bond between two like atoms of a non-metal or metalloid to those atoms.", "Electrons between the atoms, as in an electride, count as an atom's unless the density has a maximum there."], "values": {"mean_charges_e": {"Sr": 1.33, "Ni": -0.7, "Cu": -0.63}, "mean_basin_volumes_Å3": {"Sr": 19.3, "Ni": 21.8, "Cu": 21.4}}, "structure": {"cell": {"a": 4.088, "c": 4.317}, "sites": [["Sr", "1a", 0, 0, 0], ["Ni", "1d", "1/3", "2/3", 0.5], ["Cu", "1f", "2/3", "1/3", 0.5]], "relaxed_in": "r²SCAN", "starting_structure": "a calculated one from the Alexandria database"}, "ground_state": {"method": "r²SCAN", "program": "our DFT code", "energy_above_hull_meV_per_atom": 107, "magnetic_order": "none"}, "run_times": {"this_property": ["Our DFT code, r²SCAN single point with Bader charges (3 atoms, 3,840 k-points): 38 s on 4 vCPUs (Intel Xeon)."]}}